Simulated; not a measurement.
{"formula": "Ag2Ga3", "space_group": "Fdd2", "property": "orbital make-up of the electronic states", "method": {"name": "r²SCAN, with Löwdin's projections of the states", "program": "our DFT code", "known_error": "In our tests on 61 crystals, our DFT code and VASP agreed within 0.05 eV on a centre and 1 point on a share nine times in ten, but another choice of orbitals often changes a share by 10 to 60% of itself, and typically moves a centre by 0.1 eV, or by 0.3 for an early metal's d and 0.7 for a metal's p."}, "notes": ["Our DFT code projects the states on free atoms' orbitals, made orthogonal by Löwdin's method, and our own script averages over energy, so counts and shares are approximate.", "A shell's centre is the mean energy of the middle 80% of its filled states, over all its element's atoms, and its marks are the means around their 10% and 90% points. Its count includes its share of the bonds, so a formally empty shell has one too.", "Energies are from the Fermi level, and states are counted down to −12 eV, or −17 for Ga 4s and Ga 4p. A shell may have gaps between its marks, so its centre is a mean and needn't be a level. Weight in a distant band can pull a mark far out, and the centre too.", "Densities of states are of both spins, and are converged to about 5%, except beside narrow peaks and in dips. Those at the Fermi level are averaged over about 0.1 eV, so beside a steep edge they take in its tail.", "The rest of the states lies in shells that aren't named, such as most elements' outer s, or in no orbital, as between the atoms. Most metals' empty p shells aren't projected on, so their neighbours' counts and shares take in part of that weight."], "caution": "The crystal's structure or ground state is in some doubt; see the notes after the results.", "values": {"filled_shells": {"Ag 4d": {"electrons_per_atom": 9.7, "centre_eV": -5.45, "lower_mark_eV": -6.5, "upper_mark_eV": -4.2}, "Ga 4s": {"electrons_per_atom": 1.3, "centre_eV": -6.09, "lower_mark_eV": -9.7, "upper_mark_eV": -1.3}, "Ga 4p": {"electrons_per_atom": 2.1, "centre_eV": -3.92, "lower_mark_eV": -8.4, "upper_mark_eV": -0.7}}, "states_at_the_fermi_level_per_eV_per_atom": 0.3, "mean_states_per_eV_per_atom_in_ranges_from_the_fermi_level": {"−1.5 to 0 eV": 0.31, "−0.3 to 0 eV": 0.27, "0 to 0.3 eV": 0.32, "0 to 1.5 eV": 0.34}, "shares_at_the_fermi_level_percent": {"Ga 4p": 62, "Ga 4s": 20, "Ag 4d": 8, "the rest": 10}, "states_at_the_fermi_level_per_eV_per_atom_of_its_element": {"Ag 4d": 0.062, "Ga 4s": 0.096, "Ga 4p": 0.31}}, "structure": {"cell": {"a": 12.106, "b": 12.695, "c": 4.684}, "sites": [["Ag", "16b", 0.0471, 0.2068, 0], ["Ga", "8a", 0, 0, 0.0081], ["Ga", "16b", 0.0616, 0.0978, 0.4975]], "relaxed_in": "r²SCAN", "starting_structure": "a calculated one from the Alexandria database"}, "ground_state": {"method": "r²SCAN", "program": "our DFT code", "energy_above_hull_meV_per_atom": 111, "magnetic_order": "none"}, "notes_on_the_results": {"notes": ["Within 1.5 eV of the Fermi level the density of states, per eV and atom and averaged over about 0.1 eV, is highest (0.40) at +0.50 eV. Within 1.5 eV of the Fermi level it is lowest (0.26) at the upper end of that range.", "The remaining notes are on the crystal's structure and ground state.", "Started from a learned potential's guess instead, DFT relaxes the crystal into another form, with space group Fddd and 17.79 Å³ per atom, which is 11 meV per atom lower, and which the energy above the hull doesn't count."]}, "run_times": {"this_property": ["Our DFT code, r²SCAN single point with density of states (10 atoms, 9×9×9 k-mesh, 16×16×16 k-mesh for the density of states): 2.5 min on 16 vCPUs (Intel Xeon)."]}}